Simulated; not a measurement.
{"formula": "NiAl2Cl8", "space_group": "C2/c", "property": "Bader charges", "method": {"name": "r²SCAN+U+rVV10 (U = 2.4 eV on Ni), with Bader's analysis of the density", "program": "our DFT code", "known_error": "In our tests on over 100 crystals, our DFT code's and VASP's mean charges of an element differed by 0.01 e in the median, and by about 0.3 e at most, in perchlorates, where our DFT code's match a calculation with all the electrons."}, "notes": ["Sites are numbered by element in the order of the structure's list, and are given only where an element's atoms differ by 0.05 e or more.", "A Bader charge is not an oxidation state: in a salt it's usually smaller, and in an alloy it also counts how the atoms share the space.", "Our own script averages the atoms' charges, and gives any maximum of the density on a bond between two like atoms of a non-metal or metalloid to those atoms.", "The remaining notes are on the crystal's structure and ground state.", "In our tests on five chlorides and bromides, the gap in r²SCAN with a U was up to 1.5 eV too narrow.", "r²SCAN+U+rVV10 can choose the wrong magnetic order, or give one to a crystal that really has none."], "caution": "The crystal's structure or ground state is in some doubt; see the notes after the results.", "structure": {"cell": {"a": 16.759, "b": 7.471, "c": 11.476, "beta": 131.48}, "sites": [["Ni", "4e", 0, -0.0048, 0.25], ["Al", "8f", 0.0874, 0.251, 0.5342], ["Cl", "8f", 0.0721, 0.2248, 0.1924], ["Cl", "8f", 0.0861, 0.2424, 0.7218], ["Cl", "8f", 0.1561, 0.0112, 0.5229], ["Cl", "8f", 0.1628, 0.4877, 0.5546]], "relaxed_in": "r²SCAN+U+rVV10 (U = 2.4 eV on Ni)", "starting_structure": "a calculated one from the Materials Project"}, "values": {"mean_charges_e": {"Ni": 1.18, "Al": 2.46, "Cl": -0.76}, "charges_of_unlike_sites_e": {"Cl1": -0.75, "Cl2": -0.75, "Cl3": -0.74, "Cl4": -0.81}, "mean_basin_volumes_Å3": {"Ni": 10.2, "Al": 4.6, "Cl": 31.1}}, "ground_state": {"method": "r²SCAN+U+rVV10", "program": "our DFT code", "energy_above_hull_meV_per_atom": 33, "magnetic_order": "antiferromagnetic", "kind_of_order_is_decided_in_this_method": false}, "notes_on_the_results": {"notes": ["The remaining notes are on the crystal's structure and ground state.", "Learned potentials relaxed some other structures of this formula and put them higher, and DFT didn't calculate them, so one may still be lower.", "The magnetic order is undecided, since the lowest states are too close to rank with confidence."]}, "run_times": {"this_property": ["Our DFT code, r²SCAN+U+rVV10 single point with Bader charges (22 atoms, 75 k-points, spin-polarised): 96 s on 16 vCPUs (AMD EPYC)."]}}